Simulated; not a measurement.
{"series": "on α-cristobalite SiO₂(101) with 4.9 single silanols per nm²: first YL₃ binds at O–H and loses L as HL; and in this step O₃ adds across a C–C bond of the grafted group's L", "what_changes": "the ligand L", "about": "These values are gathered from the members' own records, and the series may have further members that aren't given here. A pair of members is compared in the methods that have both. The methods disagree on it if two put it in opposite orders, each by more than any stated margin, and it's otherwise too close to tell if one is within that margin. Signs are counted likewise. A percentage is null where the mean size is within the margin. Agreement between methods doesn't show that they're right.", "quantities": [{"quantity": "the barrier from the lowest earlier minimum on the surface to the saddle, in eV", "methods_and_checks": ["Plane-wave PAW DFT on slabs in the DFT code, with no zero-point terms. A learned potential proposed the structures, r²SCAN+rVV10 converged them, and any other method is a single point on those. This sort of step hasn't been checked against measurements. Where 17 of our saddles' energies from the gas were set against experiments, mostly for small molecules on silicon and metals, r²SCAN+rVV10 was off by 0.38 eV on average (70% of their mean size), and too low in 16. On the same structures the error was 0.30 eV (55%) in rev-vdW-DF2, 0.28 eV (51%) in RPBE. RPBE has no dispersion term, so can put a state that dispersion binds, as it does a large adsorbed molecule, far too high. The methods' agreement is therefore also counted without it."], "members": [{"member": "Cp", "note": "Its own record lists a doubt.", "r²SCAN+rVV10": 0.16, "HSE06-D3(BJ)": 0.21, "rev-vdW-DF2": 0.17, "RPBE": 0.33}, {"member": "MeCp", "note": "Its own record lists a doubt.", "r²SCAN+rVV10": 0.22, "HSE06-D3(BJ)": 0.28, "rev-vdW-DF2": 0.2, "RPBE": 0.42}], "agreement": {"margin": 0.03, "all methods but RPBE": {"on_each_member's_sign": {"agree": 2, "disagree": 0}, "on_each_pair's_order": {"agree": 0, "disagree": 0, "too_close_to_tell": 1}}, "all methods": {"on_each_member's_sign": {"agree": 2, "disagree": 0}, "on_each_pair's_order": {"agree": 0, "disagree": 0, "too_close_to_tell": 1}}, "HSE06-D3(BJ) against r²SCAN+rVV10": {"on_each_member's_sign": {"agree": 2, "disagree": 0}, "on_each_pair's_order": {"agree": 1, "disagree": 0}, "mean_difference": 0.055, "mean_absolute_difference_as_percent_of_the_mean_size": 28.9, "mean_absolute_difference_in_changes_between_members_as_percent_of_their_mean_size": 16.7}, "rev-vdW-DF2 against r²SCAN+rVV10": {"on_each_member's_sign": {"agree": 2, "disagree": 0}, "on_each_pair's_order": {"agree": 0, "disagree": 0, "too_close_to_tell": 1}, "mean_difference": -0.005, "mean_absolute_difference_as_percent_of_the_mean_size": 7.9, "mean_absolute_difference_in_changes_between_members_as_percent_of_their_mean_size": 50.0}, "RPBE against r²SCAN+rVV10": {"on_each_member's_sign": {"agree": 2, "disagree": 0}, "on_each_pair's_order": {"agree": 1, "disagree": 0}, "mean_difference": 0.185, "mean_absolute_difference_as_percent_of_the_mean_size": 97.4, "mean_absolute_difference_in_changes_between_members_as_percent_of_their_mean_size": 50.0}}}, {"quantity": "the largest rise on the whole way from the reactants to the products, any desorption included, in eV", "methods_and_checks": ["Plane-wave PAW DFT on slabs in the DFT code, with no zero-point terms. A learned potential proposed the structures, r²SCAN+rVV10 converged them, and any other method is a single point on those. This sort of step hasn't been checked against measurements. Where 17 of our saddles' energies from the gas were set against experiments, mostly for small molecules on silicon and metals, r²SCAN+rVV10 was off by 0.38 eV on average (70% of their mean size), and too low in 16. On the same structures the error was 0.30 eV (55%) in rev-vdW-DF2, 0.28 eV (51%) in RPBE. RPBE has no dispersion term, so can put a state that dispersion binds, as it does a large adsorbed molecule, far too high. The methods' agreement is therefore also counted without it."], "members": [{"member": "Cp", "note": "Its own record lists a doubt.", "r²SCAN+rVV10": 0.16, "HSE06-D3(BJ)": 0.21, "rev-vdW-DF2": 0.17, "RPBE": 0.33}, {"member": "MeCp", "note": "Its own record lists a doubt.", "r²SCAN+rVV10": 0.22, "HSE06-D3(BJ)": 0.28, "rev-vdW-DF2": 0.2, "RPBE": 0.42}], "agreement": {"margin": 0.03, "all methods but RPBE": {"on_each_member's_sign": {"agree": 2, "disagree": 0}, "on_each_pair's_order": {"agree": 0, "disagree": 0, "too_close_to_tell": 1}}, "all methods": {"on_each_member's_sign": {"agree": 2, "disagree": 0}, "on_each_pair's_order": {"agree": 0, "disagree": 0, "too_close_to_tell": 1}}, "HSE06-D3(BJ) against r²SCAN+rVV10": {"on_each_member's_sign": {"agree": 2, "disagree": 0}, "on_each_pair's_order": {"agree": 1, "disagree": 0}, "mean_difference": 0.055, "mean_absolute_difference_as_percent_of_the_mean_size": 28.9, "mean_absolute_difference_in_changes_between_members_as_percent_of_their_mean_size": 16.7}, "rev-vdW-DF2 against r²SCAN+rVV10": {"on_each_member's_sign": {"agree": 2, "disagree": 0}, "on_each_pair's_order": {"agree": 0, "disagree": 0, "too_close_to_tell": 1}, "mean_difference": -0.005, "mean_absolute_difference_as_percent_of_the_mean_size": 7.9, "mean_absolute_difference_in_changes_between_members_as_percent_of_their_mean_size": 50.0}, "RPBE against r²SCAN+rVV10": {"on_each_member's_sign": {"agree": 2, "disagree": 0}, "on_each_pair's_order": {"agree": 1, "disagree": 0}, "mean_difference": 0.185, "mean_absolute_difference_as_percent_of_the_mean_size": 97.4, "mean_absolute_difference_in_changes_between_members_as_percent_of_their_mean_size": 50.0}}}, {"quantity": "the saddle's energy from the gas, in eV", "methods_and_checks": ["Plane-wave PAW DFT on slabs in the DFT code, with no zero-point terms. A learned potential proposed the structures, r²SCAN+rVV10 converged them, and any other method is a single point on those. This sort of step hasn't been checked against measurements. Where 17 of our saddles' energies from the gas were set against experiments, mostly for small molecules on silicon and metals, r²SCAN+rVV10 was off by 0.38 eV on average (70% of their mean size), and too low in 16. On the same structures the error was 0.30 eV (55%) in rev-vdW-DF2, 0.28 eV (51%) in RPBE. RPBE has no dispersion term, so can put a state that dispersion binds, as it does a large adsorbed molecule, far too high. The methods' agreement is therefore also counted without it."], "members": [{"member": "Cp", "note": "Its own record lists a doubt.", "r²SCAN+rVV10": -0.46, "HSE06-D3(BJ)": -0.07, "rev-vdW-DF2": -0.43, "RPBE": 0.12}, {"member": "MeCp", "note": "Its own record lists a doubt.", "r²SCAN+rVV10": -0.61, "HSE06-D3(BJ)": -0.22, "rev-vdW-DF2": -0.58, "RPBE": -0.03}], "agreement": {"margin": 0.03, "all methods but RPBE": {"on_each_member's_sign": {"agree": 2, "disagree": 0}, "on_each_pair's_order": {"agree": 1, "disagree": 0}}, "all methods": {"on_each_member's_sign": {"agree": 0, "disagree": 1, "too_close_to_tell": 1}, "on_each_pair's_order": {"agree": 1, "disagree": 0}}, "HSE06-D3(BJ) against r²SCAN+rVV10": {"on_each_member's_sign": {"agree": 2, "disagree": 0}, "on_each_pair's_order": {"agree": 1, "disagree": 0}, "mean_difference": 0.39, "mean_absolute_difference_as_percent_of_the_mean_size": 72.9, "mean_absolute_difference_in_changes_between_members_as_percent_of_their_mean_size": 0.0}, "rev-vdW-DF2 against r²SCAN+rVV10": {"on_each_member's_sign": {"agree": 2, "disagree": 0}, "on_each_pair's_order": {"agree": 1, "disagree": 0}, "mean_difference": 0.03, "mean_absolute_difference_as_percent_of_the_mean_size": 5.6, "mean_absolute_difference_in_changes_between_members_as_percent_of_their_mean_size": 0.0}, "RPBE against r²SCAN+rVV10": {"on_each_member's_sign": {"agree": 0, "disagree": 1, "too_close_to_tell": 1}, "on_each_pair's_order": {"agree": 1, "disagree": 0}, "mean_difference": 0.58, "mean_absolute_difference_as_percent_of_the_mean_size": 108.4, "mean_absolute_difference_in_changes_between_members_as_percent_of_their_mean_size": 0.0}}}, {"quantity": "the adsorption energy, in eV", "methods_and_checks": ["Plane-wave PAW DFT on slabs in the DFT code, with no zero-point terms. A learned potential proposed the structures, r²SCAN+rVV10 converged them, and any other method is a single point on those. This sort of step hasn't been checked against measurements. Where 17 of our saddles' energies from the gas were set against experiments, mostly for small molecules on silicon and metals, r²SCAN+rVV10 was off by 0.38 eV on average (70% of their mean size), and too low in 16. On the same structures the error was 0.30 eV (55%) in rev-vdW-DF2, 0.28 eV (51%) in RPBE. RPBE has no dispersion term, so can put a state that dispersion binds, as it does a large adsorbed molecule, far too high. The methods' agreement is therefore also counted without it."], "members": [{"member": "Cp", "note": "Its own record lists a doubt.", "r²SCAN+rVV10": -0.62, "HSE06-D3(BJ)": -0.29, "rev-vdW-DF2": -0.61, "RPBE": -0.2}, {"member": "MeCp", "note": "Its own record lists a doubt. In its adsorbed state the surface is already a radical, so the gas has begun to react.", "r²SCAN+rVV10": -0.84, "HSE06-D3(BJ)": -0.5, "rev-vdW-DF2": -0.78, "RPBE": -0.45}], "agreement": {"margin": 0.03, "all methods but RPBE": {"on_each_member's_sign": {"agree": 2, "disagree": 0}, "on_each_pair's_order": {"agree": 1, "disagree": 0}}, "all methods": {"on_each_member's_sign": {"agree": 2, "disagree": 0}, "on_each_pair's_order": {"agree": 1, "disagree": 0}}, "HSE06-D3(BJ) against r²SCAN+rVV10": {"on_each_member's_sign": {"agree": 2, "disagree": 0}, "on_each_pair's_order": {"agree": 1, "disagree": 0}, "mean_difference": 0.335, "mean_absolute_difference_as_percent_of_the_mean_size": 45.9, "mean_absolute_difference_in_changes_between_members_as_percent_of_their_mean_size": 4.5}, "rev-vdW-DF2 against r²SCAN+rVV10": {"on_each_member's_sign": {"agree": 2, "disagree": 0}, "on_each_pair's_order": {"agree": 1, "disagree": 0}, "mean_difference": 0.035, "mean_absolute_difference_as_percent_of_the_mean_size": 4.8, "mean_absolute_difference_in_changes_between_members_as_percent_of_their_mean_size": 22.7}, "RPBE against r²SCAN+rVV10": {"on_each_member's_sign": {"agree": 2, "disagree": 0}, "on_each_pair's_order": {"agree": 1, "disagree": 0}, "mean_difference": 0.405, "mean_absolute_difference_as_percent_of_the_mean_size": 55.5, "mean_absolute_difference_in_changes_between_members_as_percent_of_their_mean_size": 13.6}}}, {"quantity": "the reaction energy, in eV", "methods_and_checks": ["Plane-wave PAW DFT on slabs in the DFT code, with no zero-point terms. A learned potential proposed the structures, r²SCAN+rVV10 converged them, and any other method is a single point on those. This sort of step hasn't been checked against measurements. Where 17 of our saddles' energies from the gas were set against experiments, mostly for small molecules on silicon and metals, r²SCAN+rVV10 was off by 0.38 eV on average (70% of their mean size), and too low in 16. On the same structures the error was 0.30 eV (55%) in rev-vdW-DF2, 0.28 eV (51%) in RPBE. RPBE has no dispersion term, so can put a state that dispersion binds, as it does a large adsorbed molecule, far too high. The methods' agreement is therefore also counted without it."], "members": [{"member": "Cp", "note": "Its own record lists a doubt.", "r²SCAN+rVV10": -1.17, "HSE06-D3(BJ)": -1.17, "rev-vdW-DF2": -0.96, "RPBE": -0.32}, {"member": "MeCp", "note": "Its own record lists a doubt.", "r²SCAN+rVV10": -1.27, "HSE06-D3(BJ)": -1.25, "rev-vdW-DF2": -1.04, "RPBE": -0.37}], "agreement": {"margin": 0.03, "all methods but RPBE": {"on_each_member's_sign": {"agree": 2, "disagree": 0}, "on_each_pair's_order": {"agree": 1, "disagree": 0}}, "all methods": {"on_each_member's_sign": {"agree": 2, "disagree": 0}, "on_each_pair's_order": {"agree": 1, "disagree": 0}}, "HSE06-D3(BJ) against r²SCAN+rVV10": {"on_each_member's_sign": {"agree": 2, "disagree": 0}, "on_each_pair's_order": {"agree": 1, "disagree": 0}, "mean_difference": 0.01, "mean_absolute_difference_as_percent_of_the_mean_size": 0.8, "mean_absolute_difference_in_changes_between_members_as_percent_of_their_mean_size": 20.0}, "rev-vdW-DF2 against r²SCAN+rVV10": {"on_each_member's_sign": {"agree": 2, "disagree": 0}, "on_each_pair's_order": {"agree": 1, "disagree": 0}, "mean_difference": 0.22, "mean_absolute_difference_as_percent_of_the_mean_size": 18.0, "mean_absolute_difference_in_changes_between_members_as_percent_of_their_mean_size": 20.0}, "RPBE against r²SCAN+rVV10": {"on_each_member's_sign": {"agree": 2, "disagree": 0}, "on_each_pair's_order": {"agree": 1, "disagree": 0}, "mean_difference": 0.875, "mean_absolute_difference_as_percent_of_the_mean_size": 71.7, "mean_absolute_difference_in_changes_between_members_as_percent_of_their_mean_size": 50.0}}}]}